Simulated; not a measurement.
{"formula": "Cu2ZnSiSe4", "space_group": "Pmn2_1", "property": "electric field gradients and quadrupole couplings", "method": {"name": "r²SCAN", "program": "dft", "known_error": "In our tests on 74 crystals, 83 quadrupole couplings of various elements lay typically 10% from the measured ones, and within 25% four times in five, though small ones can be far off."}, "notes": ["The gradients are for atoms at rest. Vzz is the tensor's principal value of largest size. A coupling is the size of eQVzz/h, for the isotope's tabulated quadrupole moment Q (Stone, IAEA, INDC(NDS)-0833, 2021). A site's number counts its element's sites in the structure's order.", "The remaining notes are on the crystal's structure and ground state.", "r²SCAN puts Cu's and Ag's filled d levels too high, so such a compound's gap is typically 0.6 to 1.1 eV too narrow, and can close."], "structure": {"cell": {"a": 7.738, "b": 6.772, "c": 6.452}, "sites": [["Cu", "4b", 0.2478, 0.1732, 0], ["Zn", "2a", 0, 0.3484, 0.4899], ["Si", "2a", 0, 0.6688, 0.99], ["Se", "2a", 0, 0.3494, 0.8726], ["Se", "2a", 0, 0.6813, 0.3472], ["Se", "4b", 0.2399, 0.8369, 0.8704]], "relaxed_in": "r²SCAN", "starting_structure": "a calculated one from the Materials Project"}, "values": {"sites": {"Cu": {"Vzz_1e21_V_per_m2": -1.61, "asymmetry": 0.73, "Vzz_axis": "at 45° to its shortest bond (to Se)", "isotope": "63Cu", "quadrupole_coupling_size_MHz": 8.56, "highest_NQR_line_MHz": 4.64}, "Zn": {"Vzz_1e21_V_per_m2": 1.22, "asymmetry": 0.72, "isotope": "67Zn", "quadrupole_coupling_size_MHz": 3.61, "highest_NQR_line_MHz": 1.0}, "Si": {"Vzz_1e21_V_per_m2": 0.34, "asymmetry": 0.06}, "Se1": {"Vzz_1e21_V_per_m2": 23.4, "asymmetry": 0.61}, "Se2": {"Vzz_1e21_V_per_m2": 25.2, "asymmetry": 0.45}, "Se3": {"Vzz_1e21_V_per_m2": 22.4, "asymmetry": 0.37}}}, "ground_state": {"method": "r²SCAN", "program": "dft", "energy_above_hull_meV_per_atom": 4, "magnetic_order": "none"}, "notes_on_the_results": {"notes": ["By Löwdin's projections, Cu's d orbitals hold 9.84 electrons, and dxy + dx²−y² − (dxz + dyz)/2 − dz² is −0.01, with z along the axis of Vzz. These counts move charge from anions to cations, so they compare only between sites with like neighbours, and to about 0.03 electron. A positive imbalance makes Vzz more positive, but uneven p orbitals, which aren't counted, often outweigh it."]}, "run_times": {"this_property": ["r²SCAN single point with electric field gradients (16 atoms, 120 k-points): 56 s on 4 vCPUs (Intel Xeon).", "r²SCAN single point (16 atoms, 120 k-points): 75 s on 4 vCPUs (Intel Xeon).", "Together these used 8.7 vCPU-minutes."]}}